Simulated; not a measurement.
{"formula": "Cs3PdH5", "space_group": "P4/mbm", "property": "phonon spectrum", "method": {"name": "harmonic phonons by finite displacements in r²SCAN", "program": "Our DFT code for the forces and phonopy 4.13 for the interpolation, with our own scripts for the force constants and sums", "known_error": "In our tests of r²SCAN, 11 of 136 crystals with a measured structure had an imaginary mode, and in 7 crystals whose lowest mode was at 20i to 73i cm⁻¹, VASP's lay within 9 cm⁻¹ of it."}, "notes": ["The force constants are from frozen waves at 6 distinct wavevectors, on a superlattice that is at least 12 Å across.", "The LO–TO splitting is from Born charges and ε∞ found by perturbation theory in our DFT code with r²SCAN.", "The zone's boundary is listed only where a wave doubles the cell.", "The dispersion's lines are in the reciprocal axes of the conventional cell, and run from Γ up to the wave that doubles the primitive cell. A point with * is interpolated, which is least sure for the lowest branches, and can make a real mode imaginary. At ζ = 0 the longitudinal modes have their shift for that direction.", "A negative frequency is an imaginary one.", "The remaining notes are on the crystal's structure and ground state.", "The gap in r²SCAN is typically 20 to 30% too narrow, by our tests."], "structure": {"cell": {"a": 8.14, "c": 6.316}, "sites": [["Cs", "2a", 0, 0, 0], ["Cs", "4h", 0.1838, 0.6838, 0.5], ["Pd", "2d", 0, 0.5, 0], ["H", "2b", 0, 0, 0.5], ["H", "8k", 0.3974, 0.8974, 0.1823]], "relaxed_in": "r²SCAN", "starting_structure": "a calculated one from the Materials Project"}, "values": {"has_imaginary_modes": null, "highest_frequency_cm-1": 1871, "optical_frequencies_at_gamma_cm-1": [29, 29, 29, 29, 32, 32, 34, 51, 54, 54, 55, 57, 57, 63, 63, 73, 77, 78, 79, 85, 85, 295, 295, 301, 301, 336, 362, 407, 430, 613, 613, 709, 709, 735, 735, 741, 742, 743, 745, 755, 755, 757, 757, 1490, 1496, 1505, 1505, 1852, 1852, 1870, 1871], "frequencies_at_zone_boundary_cm-1": {"Z": [-1, -1, 23, 23, 29, 29, 46, 46, 48, 48, 49, 53, 55, 56, 56, 56, 56, 59, 62, 77, 77, 79, 86, 100, 301, 301, 313, 313, 332, 343, 579, 582, 618, 618, 732, 732, 734, 734, 737, 737, 741, 741, 744, 745, 755, 759, 1488, 1488, 1496, 1562, 1855, 1855, 1870, 1870], "M": [14, 14, 22, 22, 33, 33, 34, 34, 40, 40, 52, 52, 55, 55, 59, 59, 66, 66, 71, 71, 79, 79, 98, 98, 290, 290, 300, 300, 329, 329, 421, 421, 619, 619, 735, 735, 741, 741, 742, 742, 744, 744, 748, 748, 764, 764, 1493, 1493, 1513, 1513, 1852, 1852, 1871, 1871], "X": [17, 17, 27, 27, 30, 30, 32, 32, 35, 35, 50, 50, 55, 55, 60, 60, 69, 69, 73, 73, 79, 79, 93, 93, 293, 293, 300, 300, 341, 341, 420, 420, 669, 669, 697, 697, 738, 738, 742, 742, 744, 744, 755, 755, 758, 758, 1493, 1493, 1521, 1521, 1852, 1852, 1870, 1870], "R": [19, 19, 25, 25, 34, 34, 43, 43, 44, 44, 56, 56, 57, 57, 59, 59, 60, 60, 69, 69, 78, 78, 89, 89, 302, 302, 315, 315, 334, 334, 569, 569, 677, 677, 685, 685, 734, 734, 740, 740, 741, 741, 746, 746, 756, 756, 1490, 1490, 1522, 1522, 1855, 1855, 1870, 1870], "A": [24, 24, 30, 30, 38, 38, 40, 40, 50, 50, 50, 50, 51, 51, 58, 58, 62, 62, 73, 73, 79, 79, 86, 86, 300, 300, 324, 324, 330, 330, 560, 560, 622, 622, 721, 721, 734, 734, 742, 742, 742, 742, 750, 750, 756, 756, 1491, 1491, 1519, 1519, 1855, 1855, 1870, 1870]}, "dispersion_cm-1": {"(ζ, 0, 0)": {"ζ = 0": [0, 0, 0, 29, 29, 29, 31, 32, 34, 36, 51, 54, 55, 56, 57, 57, 63, 71, 73, 77, 78, 79, 85, 98, 295, 295, 301, 301, 336, 362, 407, 430, 613, 661, 709, 721, 735, 741, 742, 743, 745, 749, 755, 757, 757, 757, 1490, 1496, 1505, 1536, 1852, 1852, 1870, 1871], "ζ = 1/4*": [9, 16, 22, 25, 29, 30, 30, 33, 34, 36, 49, 52, 55, 57, 57, 64, 64, 70, 72, 75, 79, 79, 88, 97, 294, 294, 300, 301, 336, 355, 411, 427, 632, 669, 706, 712, 736, 741, 742, 743, 744, 745, 755, 755, 758, 758, 1491, 1495, 1510, 1532, 1852, 1852, 1870, 1871], "ζ = 1/2": [17, 17, 27, 27, 30, 30, 32, 32, 35, 35, 50, 50, 55, 55, 60, 60, 69, 69, 73, 73, 79, 79, 93, 93, 293, 293, 300, 300, 341, 341, 420, 420, 669, 669, 697, 697, 738, 738, 742, 742, 744, 744, 755, 755, 758, 758, 1493, 1493, 1521, 1521, 1852, 1852, 1870, 1870]}, "(ζ, ζ, 0)": {"ζ = 0": [0, 0, 0, 29, 29, 29, 31, 32, 34, 36, 51, 54, 55, 56, 57, 57, 63, 71, 73, 77, 78, 79, 85, 98, 295, 295, 301, 301, 336, 362, 407, 430, 613, 661, 709, 721, 735, 741, 742, 743, 745, 749, 755, 757, 757, 757, 1490, 1496, 1505, 1536, 1852, 1852, 1870, 1871], "ζ = 1/4*": [11, 15, 22, 27, 30, 31, 32, 34, 35, 37, 49, 53, 53, 56, 56, 62, 63, 71, 72, 76, 79, 79, 90, 97, 293, 293, 300, 300, 333, 347, 414, 425, 618, 670, 702, 729, 736, 741, 742, 744, 745, 745, 749, 755, 759, 761, 1491, 1494, 1509, 1527, 1852, 1852, 1870, 1871], "ζ = 1/2": [14, 14, 22, 22, 33, 33, 34, 34, 40, 40, 52, 52, 55, 55, 59, 59, 66, 66, 71, 71, 79, 79, 98, 98, 290, 290, 300, 300, 329, 329, 421, 421, 619, 619, 735, 735, 741, 741, 742, 742, 744, 744, 748, 748, 764, 764, 1493, 1493, 1513, 1513, 1852, 1852, 1871, 1871]}, "(0, 0, ζ)": {"ζ = 0": [0, 0, 0, 29, 29, 29, 29, 32, 32, 34, 51, 54, 54, 55, 57, 58, 63, 63, 73, 77, 78, 85, 85, 100, 295, 295, 301, 301, 336, 362, 430, 502, 613, 613, 709, 709, 735, 735, 741, 742, 743, 746, 755, 755, 757, 757, 1496, 1505, 1505, 1559, 1852, 1852, 1870, 1871], "ζ = 1/4*": [9, 9, 18, 18, 30, 30, 33, 39, 43, 43, 51, 52, 54, 54, 58, 61, 61, 64, 64, 78, 80, 80, 83, 100, 300, 300, 305, 305, 334, 347, 514, 543, 615, 615, 717, 717, 735, 735, 741, 742, 744, 745, 749, 749, 756, 758, 1496, 1496, 1496, 1560, 1854, 1854, 1870, 1871], "ζ = 1/2": [-1, -1, 23, 23, 29, 29, 46, 46, 48, 48, 49, 53, 55, 56, 56, 56, 56, 59, 62, 77, 77, 79, 86, 100, 301, 301, 313, 313, 332, 343, 579, 582, 618, 618, 732, 732, 734, 734, 737, 737, 741, 741, 744, 745, 755, 759, 1488, 1488, 1496, 1562, 1855, 1855, 1870, 1870]}}, "density_of_states": {"bin_width_cm-1": 100, "percent_of_modes": [44, 0, 2, 9, 2, 2, 5, 21, 0, 0, 0, 0, 0, 0, 4, 4, 0, 0, 7], "percent_imaginary": "<0.1"}, "mean_frequency_cm-1": null, "zero_point_energy_meV_per_atom": null, "vibrational_entropy_J_per_K_mol_atoms": null, "isochoric_heat_capacity_J_per_K_mol_atoms": null}, "ground_state": {"method": "r²SCAN", "program": "our DFT code", "energy_above_hull_meV_per_atom": 0, "magnetic_order": "none"}, "notes_on_the_results": {"notes": ["It isn't settled whether any mode is imaginary. The lowest calculated mode is 1i cm⁻¹ at Z. That mode's stiffness is within the calculation's noise of zero. It has 90% of its kinetic energy on Cs. Cs moves furthest.", "The optical frequencies at Γ are without the shift of the longitudinal modes, which takes none above the highest.", "The sums over the modes don't count as values, since they need every mode to be real, which is in doubt. The sums over the zone give a mean frequency of 514 cm⁻¹, a zero-point energy of 95.6 meV per atom, and at 298 K an entropy of 30.8 and a heat capacity of 16.5 J/(K·mol of atoms). The lowest gap in the spectrum runs from 100 to 290 cm⁻¹."]}, "run_times": {"this_property": ["Our DFT code, r²SCAN single point (18 atoms, 64 k-points): 19 s on 4 vCPUs (AMD EPYC).", "Our DFT code, r²SCAN single point, 42 runs: from 8 s (18 atoms, 64 k-points) to 31 s (36 atoms, 32 k-points) on 16 vCPUs (AMD EPYC), summing to 12 min.", "Our DFT code, r²SCAN DFPT permittivity and Born charges with their ground state (18 atoms, 48 k-points, further k-points of its own for the field's response): 9 s on 16 vCPUs (AMD EPYC).", "phonopy, phonon spectrum and thermal properties from given force constants (18 atoms): 4 s on 4 vCPUs (Intel Xeon).", "phonopy, phonon density of states from given force constants (18 atoms): 2 s on 4 vCPUs (Intel Xeon).", "phonopy, phonon dispersion from given force constants (18 atoms): 1 s on 4 vCPUs (Intel Xeon).", "Together these used 3.4 vCPU-hours."]}}